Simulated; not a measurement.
{"material": "amorphous SiO₂/largely crystalline HfO₂ with an oxide layer of 50% C and 50% Y", "family": "dipole layers between amorphous silica and largely crystalline hafnia", "design": {"dopant": "Y", "codopant": "C", "share": 50}, "added_cations_1e14_per_cm2": {"C": 3.63, "Y": 3.63}, "method": "Learned potentials made this structure. NEP89 quenched the two films, and PET-MAD relaxed them, and then, with every mass set to 25 u, melted the middle of the stack at 5000 K, held it at 3200 K for 4.5 ps, cooled it to 1400 K in 9 ps and then to 100 K, and relaxed it. r²SCAN at 500 eV (PAW, Γ point, dipole correction) then relaxed it for up to 12 steps, towards 0.12 eV/Å. Atoms tagged 0 stayed where the potentials put them, and those tagged 2 moved as one body. The undoped stacks' and crystalline oxides' values were calculated beforehand in the DFT code, with the same PAW files. A threshold shift is the vacuum step of a blank, which is the same stack with a layer of HfO₂, less this stack's. In trials with C alone, no chain of bonds joined the silica to the hafnia in 12 of 16 cells. The shift of such a cell is that of two separate faces with the oxide between them, and not of a bonded gate stack. About half of the carbon was free CO₂.", "check_against_measurements": "This method missed its check: for six elements, differences between mean shifts were 0.32 V off, where 0.25 was allowed and predicting no change gives 0.44. That supports a large change's direction, and not its size. The other quantities are unchecked. No measured shift was compared for C. Measured with Y alone, in other stacks: −0.14 V for 0.1 nm of its oxide, and −0.22 V for 0.7 nm (Zheng et al., IEEE Transactions on Electron Devices, 2022).", "limits": "There is no silicon channel, gate metal or fixed charge, and the layer was put at the interface by hand. The potentials have no explicit long-range electrostatics. PET-MAD's energies favour large dipoles more than r²SCAN's do, so it probably exaggerates differences between layers. The slab's free faces can set its gap. The melt's height is fixed by an assumed volume for each oxide, which the added thickness mostly repeats.", "note": "This is one small glass. Its step scatters from glass to glass by 0.6 to 1.2 V, depending on the layer, so only the mean of many is a prediction. A state's shares are as the DFT code divides it among the atoms, and another division would give other shares.", "zero_of_the_shifts": "The blank only adds HfO₂ to HfO₂, which should shift nothing, yet its vacuum step lies 0.26 ± 0.05 V from that of the stack with no layer, for an unknown cause. So the zero of these shifts is unsure by about that much, and those from the blank were mostly more negative than the measured ones.", "threshold_shift_of_all_cells_V": {"mean": -0.481, "standard_error": 0.088, "cells": 124, "mean_from_the_stack_with_no_layer": -0.215}, "r2SCAN": {"vacuum_step_hafnia_less_silica_eV": -1.865, "slab_gap_eV": 4.052, "highest_filled_state_shares": {"O": 0.95, "Si": 0.0, "Hf": 0.03, "C": 0.02, "Y": 0.01}, "lowest_empty_state_shares": {"O": 0.39, "Si": 0.0, "Hf": 0.61, "C": 0.0, "Y": 0.0}, "threshold_shift_V": 0.221, "largest_force_left_eV_per_angstrom": 0.94, "dopants": {"C": {"effective_coordination_number": 2.42, "oxygen_bond_angstrom": 1.219, "share_of_its_oxygens_on_Si": 0.0, "share_of_its_oxygens_on_Hf": 0.3}, "Y": {"effective_coordination_number": 5.8, "oxygen_bond_angstrom": 2.25, "share_of_its_oxygens_on_Si": 0.24, "share_of_its_oxygens_on_Hf": 0.67}}, "Si_O_Si_bridges": 44, "oxygens_on_one_Si": 8, "O_O_bonds": 0}, "structure_from_the_learned_potentials": {"cell_angstrom": [10.5, 10.5, 30.0], "elements": "O O O O O O Si Si Si O O O Si O Si Si Si Si O O O O O Si O O O Si O O Si O O O Si O O O Si O O Si O O O O O Si Si O Si O O O O O Si O O Si O Si O Si Si Si O O Si O O O O Hf Hf O Hf Hf O O Hf O O O Hf O O O O O O O Hf O Hf O O O O O Hf Hf O O O Hf Hf Hf O Hf O Hf O O O Hf O Hf O O O O O Hf O O O O O Hf O O Hf O Hf O O O Hf O O Hf Hf O C O O O Y O O O C O O O O O Y C O C O Y O Y", "tags": "1100110000001101000110000111010110110110110000010000101110000101010101111222211212222121212221212122212221121111211212122121111222121111111122121111111111111111111111", "positions_angstrom": [[0.702, 5.579, 12.184], [3.03, 5.378, 10.78], [2.245, 6.961, 6.098], [9.739, 0.756, 5.312], [1.25, 1.221, 11.348], [7.586, 10.236, 9.863], [4.377, 3.445, 6.88], [8.325, 4.834, 6.66], [2.793, 5.748, 7.027], [3.972, 4.904, 6.247], [1.731, 2.239, 8.95], [9.006, 8.667, 5.639], [5.028, 0.064, 12.451], [4.28, 9.149, 12.789], [6.05, 4.673, 8.888], [8.652, 0.68, 10.656], [5.438, 9.182, 6.716], [8.047, 7.608, 6.436], [8.058, 1.578, 7.082], [0.32, 3.651, 10.555], [3.6, 7.882, 10.597], [2.16, 9.079, 7.849], [0.265, 2.458, 6.888], [9.608, 6.411, 8.671], [4.755, 3.789, 8.44], [6.979, 3.953, 10.008], [2.802, 6.922, 12.891], [0.7, 10.159, 11.396], [3.973, 8.956, 6.041], [6.337, 3.535, 12.646], [6.451, 1.424, 6.96], [9.764, 1.387, 9.671], [2.776, 4.249, 13.202], [10.213, 9.863, 7.519], [10.065, 4.893, 11.271], [8.739, 4.34, 11.983], [1.187, 9.284, 5.441], [5.435, 6.002, 9.638], [3.763, 2.332, 17.467], [9.506, 5.06, 7.773], [9.538, 6.014, 10.212], [2.346, 5.467, 12.28], [5.422, 9.258, 8.359], [1.712, 4.614, 7.498], [3.032, 2.526, 6.766], [6.487, 8.022, 6.31], [5.645, 2.652, 6.248], [3.866, 6.439, 9.86], [9.346, 2.083, 6.222], [3.34, 6.514, 8.339], [2.411, 8.58, 6.313], [6.914, 4.845, 7.507], [6.382, 0.272, 13.295], [8.411, 7.38, 8.045], [0.703, 9.502, 9.938], [9.585, 10.285, 11.724], [0.632, 2.146, 10.125], [0.404, 7.352, 8.442], [8.251, 6.157, 5.723], [1.647, 2.975, 7.521], [6.047, 0.08, 6.156], [3.094, 8.304, 12.103], [5.942, 1.275, 8.493], [7.435, 3.464, 11.508], [10.173, 9.781, 5.898], [6.0, 10.42, 9.412], [8.738, 3.546, 5.738], [5.173, 0.082, 10.797], [0.667, 8.96, 8.463], [7.904, 1.899, 11.373], [1.727, 9.233, 12.223], [4.085, 1.296, 13.038], [3.719, 9.572, 19.083], [1.972, 4.425, 23.156], [8.969, 4.419, 23.162], [0.22, 0.284, 22.864], [0.226, 7.008, 24.257], [7.04, 2.797, 20.598], [2.076, 4.194, 20.961], [7.224, 5.534, 22.877], [1.798, 0.102, 19.317], [7.224, 0.285, 22.871], [5.475, 5.865, 24.688], [0.205, 3.005, 22.673], [3.722, 1.756, 24.257], [8.893, 9.29, 16.935], [1.97, 0.616, 24.674], [0.735, 0.806, 14.404], [5.469, 3.053, 24.642], [1.962, 9.397, 21.012], [1.981, 8.308, 24.62], [3.74, 8.258, 22.669], [0.217, 1.757, 24.256], [9.121, 6.686, 20.659], [3.73, 7.011, 24.256], [0.44, 4.016, 18.975], [8.976, 8.306, 24.634], [2.559, 1.363, 17.928], [1.976, 5.869, 24.68], [1.964, 3.055, 24.623], [5.476, 9.67, 23.152], [0.176, 7.952, 20.481], [8.972, 0.61, 24.682], [3.725, 0.285, 22.862], [5.48, 8.307, 24.632], [7.238, 2.364, 17.393], [5.537, 0.038, 19.351], [5.475, 4.42, 23.165], [5.321, 6.803, 20.778], [3.697, 2.828, 20.626], [1.991, 6.864, 20.74], [9.006, 10.268, 18.69], [5.467, 0.61, 24.68], [7.053, 9.402, 18.847], [8.888, 1.263, 17.161], [7.22, 1.757, 24.264], [5.412, 9.406, 21.034], [8.971, 9.67, 23.155], [3.712, 3.644, 18.642], [8.979, 5.863, 24.686], [3.73, 3.006, 22.676], [3.702, 6.46, 18.841], [3.728, 5.532, 22.872], [3.696, 8.03, 20.529], [0.38, 6.616, 18.792], [5.4, 4.166, 20.995], [2.14, 1.619, 20.681], [8.963, 3.054, 24.64], [7.218, 3.003, 22.679], [1.974, 9.674, 23.149], [9.072, 9.387, 20.804], [0.222, 5.531, 22.871], [5.426, 5.466, 19.306], [0.372, 9.262, 18.859], [0.334, 2.811, 20.51], [8.923, 3.691, 20.82], [10.419, 1.164, 19.528], [9.102, 1.435, 14.368], [1.915, 5.479, 19.231], [7.051, 6.389, 18.805], [0.22, 8.256, 22.671], [7.228, 7.01, 24.264], [8.313, 0.015, 15.564], [7.23, 8.255, 22.674], [10.365, 1.746, 14.312], [6.673, 1.023, 15.93], [0.229, 2.946, 14.163], [3.03, 7.184, 15.75], [2.416, 2.348, 14.019], [5.187, 1.629, 17.941], [6.594, 3.755, 15.884], [7.509, 1.324, 19.33], [8.09, 8.07, 13.265], [2.043, 5.376, 16.812], [6.772, 3.804, 18.897], [7.767, 7.425, 12.382], [7.698, 5.715, 15.519], [5.291, 1.592, 20.699], [7.28, 7.904, 20.486], [7.61, 4.643, 16.044], [3.768, 2.629, 15.875], [2.538, 6.288, 16.267], [8.44, 8.723, 14.177], [9.049, 5.341, 18.892], [8.476, 4.124, 16.936], [5.803, 2.249, 14.206]]}, "structure_after_r2SCAN": {"cell_angstrom": [10.5, 10.5, 30.0], "elements": "O O O O O O Si Si Si O O O Si O Si Si Si Si O O O O O Si O O O Si O O Si O O O Si O O O Si O O Si O O O O O Si Si O Si O O O O O Si O O Si O Si O Si Si Si O O Si O O O O Hf Hf O Hf Hf O O Hf O O O Hf O O O O O O O Hf O Hf O O O O O Hf Hf O O O Hf Hf Hf O Hf O Hf O O O Hf O Hf O O O O O Hf O O O O O Hf O O Hf O Hf O O O Hf O O Hf Hf O C O O O Y O O O C O O O O O Y C O C O Y O Y", "tags": "1100110000001101000110000111010110110110110000010000101110000101010101111222211212222121212221212122212221121111211212122121111222121111111122121111111111111111111111", "positions_angstrom": [[0.684, 5.438, 12.234], [2.97, 5.353, 10.718], [2.245, 6.961, 6.098], [9.739, 0.756, 5.312], [1.156, 1.168, 11.342], [7.524, 10.221, 9.861], [4.377, 3.445, 6.88], [8.325, 4.834, 6.66], [2.793, 5.748, 7.027], [3.972, 4.904, 6.247], [1.731, 2.239, 8.95], [9.006, 8.667, 5.639], [4.85, 0.07, 12.4], [4.094, 9.171, 12.786], [6.05, 4.673, 8.888], [8.581, 0.687, 10.619], [5.438, 9.182, 6.716], [8.047, 7.608, 6.436], [8.058, 1.578, 7.082], [0.246, 3.596, 10.555], [3.518, 7.849, 10.61], [2.16, 9.079, 7.849], [0.265, 2.458, 6.888], [9.608, 6.411, 8.671], [4.755, 3.789, 8.44], [7.056, 3.926, 9.891], [2.752, 6.835, 12.884], [0.579, 10.087, 11.395], [3.973, 8.956, 6.041], [6.18, 3.676, 12.389], [6.451, 1.424, 6.96], [9.717, 1.354, 9.62], [2.872, 4.096, 13.009], [10.213, 9.863, 7.519], [10.019, 4.858, 11.273], [8.647, 4.389, 11.944], [1.187, 9.284, 5.441], [5.417, 5.968, 9.688], [2.616, 2.631, 17.031], [9.506, 5.06, 7.773], [9.593, 6.024, 10.219], [2.321, 5.398, 12.22], [5.422, 9.258, 8.359], [1.712, 4.614, 7.498], [3.032, 2.526, 6.766], [6.487, 8.022, 6.31], [5.645, 2.652, 6.248], [3.848, 6.429, 9.855], [9.346, 2.083, 6.222], [3.34, 6.514, 8.339], [2.411, 8.58, 6.313], [6.914, 4.845, 7.507], [6.221, 0.113, 13.222], [8.411, 7.38, 8.045], [0.675, 9.506, 9.928], [9.484, 10.281, 11.684], [0.578, 2.112, 10.078], [0.404, 7.352, 8.442], [8.251, 6.157, 5.723], [1.647, 2.975, 7.521], [6.047, 0.08, 6.156], [2.978, 8.25, 12.11], [5.942, 1.275, 8.493], [7.405, 3.486, 11.417], [10.173, 9.781, 5.898], [5.948, 10.421, 9.405], [8.738, 3.546, 5.738], [5.08, 0.069, 10.761], [0.667, 8.96, 8.463], [7.836, 1.915, 11.323], [1.573, 9.146, 12.243], [3.874, 1.299, 12.859], [2.433, 9.865, 18.609], [0.663, 4.735, 22.662], [7.66, 4.729, 22.668], [-1.089, 0.593, 22.371], [-1.084, 7.318, 23.764], [5.741, 3.118, 20.113], [0.787, 4.524, 20.458], [5.914, 5.844, 22.384], [0.498, 0.433, 18.845], [5.914, 0.595, 22.378], [4.165, 6.174, 24.195], [-1.105, 3.315, 22.18], [2.412, 2.065, 23.763], [7.478, 9.723, 16.39], [0.661, 0.925, 24.181], [0.198, 0.861, 14.342], [4.16, 3.363, 24.148], [0.649, 9.72, 20.514], [0.671, 8.618, 24.127], [2.43, 8.567, 22.175], [-1.093, 2.066, 23.763], [7.822, 7.026, 20.168], [2.421, 7.32, 23.763], [-0.838, 4.355, 18.483], [7.667, 8.616, 24.141], [1.41, 1.689, 17.531], [0.667, 6.178, 24.187], [0.655, 3.365, 24.13], [4.166, 9.98, 22.659], [-1.137, 8.306, 19.989], [7.663, 0.92, 24.188], [2.416, 0.595, 22.369], [4.171, 8.616, 24.138], [6.046, 2.769, 16.923], [4.242, 0.344, 18.861], [4.166, 4.729, 22.671], [4.009, 7.11, 20.276], [2.394, 3.154, 20.138], [0.679, 7.189, 20.256], [7.696, 10.63, 18.142], [4.158, 0.92, 24.186], [5.769, 9.735, 18.394], [7.683, 1.697, 16.76], [5.91, 2.066, 23.77], [4.113, 9.711, 20.552], [7.662, 9.979, 22.661], [2.552, 3.954, 18.151], [7.669, 6.173, 24.192], [2.42, 3.316, 22.182], [2.398, 6.786, 18.345], [2.418, 5.842, 22.378], [2.398, 8.341, 20.036], [-0.92, 6.965, 18.288], [4.093, 4.488, 20.507], [0.843, 1.943, 20.213], [7.654, 3.363, 24.146], [5.908, 3.313, 22.185], [0.664, 9.984, 22.655], [7.773, 9.71, 20.367], [-1.088, 5.841, 22.378], [4.131, 5.787, 18.79], [-0.946, 9.608, 18.355], [-0.956, 3.147, 20.014], [7.635, 4.021, 20.349], [9.151, 1.5, 19.05], [8.629, 1.655, 14.121], [0.602, 5.841, 18.73], [5.747, 6.729, 18.314], [-1.09, 8.566, 22.178], [5.918, 7.32, 23.77], [7.175, 0.492, 14.94], [5.92, 8.564, 22.18], [9.893, 1.826, 14.055], [5.617, 1.784, 15.228], [-0.145, 2.953, 13.664], [1.376, 8.122, 15.509], [1.873, 2.126, 13.567], [4.044, 1.894, 17.427], [5.284, 4.433, 15.586], [6.26, 1.666, 18.877], [7.668, 8.28, 13.006], [0.798, 5.968, 16.175], [5.54, 4.171, 18.448], [7.149, 7.728, 12.141], [6.601, 6.22, 15.105], [3.976, 1.915, 20.18], [5.974, 8.23, 20.002], [6.415, 5.166, 15.646], [2.672, 2.902, 15.463], [1.086, 7.05, 15.828], [8.201, 8.836, 13.88], [7.754, 5.674, 18.432], [7.291, 4.532, 16.448], [4.774, 3.209, 13.752]]}, "run_times": ["melt and quench of 2 cells with the learned potential PET-MAD, 64 runs (166 atoms): 2,106 to 6,745 s each on 4 vCPUs (AMD EPYC, Intel Xeon).", "r²SCAN relaxation, 125 runs (166 atoms): 161 to 999 s each on 16 vCPUs (AMD EPYC, Intel Xeon).", "HSE06 single point, 4 runs (166 atoms): 435 to 1,223 s each on 16 vCPUs (AMD EPYC, Intel Xeon)."]}